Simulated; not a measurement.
{"formula": "SrLa2Rh2", "space_group": "C2/m", "property": "optical response and colour of a metal", "method": {"name": "r²SCAN", "program": "dft", "known_error": "In our tests on 21 metals, its reflectance near 633 nm missed the measured one by 4 percentage points in the median, but by 19 to 28 in copper, TiN and AuAl₂, and in an earlier test by 38 in VN."}, "notes": ["The spectrum is that of independent particles, without local fields or spin–orbit coupling. The free electrons' damping isn't calculated, but taken as 0.1 eV. The transitions between bands are smeared by 0.1 eV, and their lifetimes, which would smooth peaks and dips, are left out.", "A reflectance is a flat surface's at normal incidence, and the colour is that of its mirror reflection in daylight. They and ε are means over polarisations. The film is free-standing and has that mean ε, and the sunlight is AM1.5G. The sphere is far smaller than the wavelength, and a value for a range is a mean over photon energy. The dip is the lowest clear local minimum from 390 to 750 nm, and its place is only rough.", "r²SCAN misplaces the f levels of La, so the transitions from or to them are unreliable.", "The lowest plasmon is taken as the first energy at which ε₁ rises through zero with an ε₂ under 2, or under 5 if that zero is sharp. The strongest peak of energy loss can lie far higher. Over 8 eV ε₁ often grazes zero, so the plasmon can be many eV wide, and another zero could have counted. Its energy hasn't been tested against measurement."], "structure": {"cell": {"a": 15.833, "b": 4.272, "c": 9.506, "beta": 104.59}, "sites": [["Sr", "4i", 0.0315, 0, 0.2952], ["La", "4i", 0.2988, 0, 0.3665], ["La", "4i", 0.3489, 0, 0.9828], ["Rh", "4i", 0.1708, 0, 0.8232], ["Rh", "4i", 0.3254, 0, 0.684]], "relaxed_in": "r²SCAN", "starting_structure": "a calculated one from the Alexandria database"}, "values": {"unscreened_plasma_energy_of_free_electrons_eV": 2.35, "least_unscreened_plasma_energy_over_polarisations_eV": 1.83, "polarisation_of_plasmon_and_onset": "in the direction in which the crystal conducts best", "lowest_plasmon_eV": 10.36, "interband_onset_eV": null, "reflectance_percent": {"450 nm": 47, "550 nm": 44, "633 nm": 47, "650 nm": 47}, "permittivity_at_633_nm": {"ε1": 2.3, "ε2": 15}, "dip_in_reflectance": {"wavelength_nm": 550, "reflectance_percent": 44}, "interband_ε2": {"0.5 eV": 29, "0.75 eV": 27, "1 eV": 26, "1.25 eV": 23, "1.5 eV": 18, "2 eV": 14, "3 eV": 13, "5 eV": 5.6}, "colour_CIELAB": {"L*": 73, "a*": 2, "b*": -2, "C*": 3}, "sunlight_absorbed_by_an_opaque_piece_percent": 50, "daylight_through_a_10_nm_film_percent": 31, "width_of_hyperbolic_range_eV": 0.0, "absorption_of_a_small_sphere_in_water_um2_per_um3": {"400 to 700 nm": 16, "700 to 1350 nm": 6.2}, "mean_interband_ε2_from_800_to_2500_nm": 25}, "ground_state": {"method": "r²SCAN", "program": "dft", "energy_above_hull_meV_per_atom": 61, "magnetic_order": "none"}, "notes_on_the_results": {"notes": ["The free electrons' plasma energy is 2.35 eV (2.6 at 7° from c, 2.6 along b and 1.8 nearly perpendicular to the bc plane). The plasmon is given for light polarised in the direction in which the crystal conducts best. That polarisation's ε₁ first rises through zero at 0.54 eV, but with an ε₂ of 24 that is too damped to count as a plasmon. The lowest zero that is sharp, or has little loss, is the plasmon at 10.36 eV.", "For light polarised in the direction in which the crystal conducts best, the ε₂ of the transitions between bands is already over 1 at 0.3 eV, the lowest energy that is looked at, so no onset is given. A clear window, in which it stays under 1 just above the plasmon, is looked for only where the plasmon lies under 5 eV.", "At 633 nm, by axis, ε is −1.9 + 14i at 6° from a, 2.7 + 13i along b and 6.1 + 17i nearly perpendicular to the ab plane. Depending on the polarisation, the reflectance runs from 44 to 49%, a contrast of 5 points.", "The absorption of a small sphere of it in water has no strong, clear peak between 0.5 and 5 eV, but rises to 89 μm² per μm³ by 5 eV. The sphere's plasmon needs ε₁ near −3.5 and a small ε₂.", "From 1.16 eV to 2.20 eV, ε₁ is negative for one polarisation and positive for another, and that is the widest of several such stretches. But to count as hyperbolic it has to be larger in size than ε₂ in both, and no such range is 0.05 eV wide. Within that stretch it comes nearest at 1.88 eV, where ε is −2.2 + 15i nearly perpendicular to the bc plane and 6.6 + 18i at 6° from c."]}, "run_times": {"this_property": ["r²SCAN single point with independent-particle optics (10 atoms, 200 k-points, 100-point k-mesh for the optics, 229 bands, k·p interpolation between the k-points): 61 s on 16 vCPUs (AMD EPYC)."]}}